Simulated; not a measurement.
{"film": "amorphous Ga–Zn oxide (Ga:Zn = 1:5)", "defect": "one H in an oxygen vacancy", "series": "Single H atoms in oxygen vacancies in amorphous Ga–Zn oxide (Ga:Zn = 1:5), from site to site", "method": "Plane-wave PAW DFT in our DFT code, at the one k-point (¼, ¼, ¼) and at the film's own fixed lattice. r²SCAN found the structures, with the middle of a smooth cutoff at 330 eV in the searches and then at 540 eV. HSE06, DD-PBE0 and HISS are single points at those structures, at 510 eV. DD-PBE0 has 1/ε∞ = 0.288 of exact exchange, by the film's calculated ε∞, and HISS is a double range-separated hybrid. An even number of electrons was relaxed without spin, and then tested for a lower magnetic state in r²SCAN, but in the hybrids only at saddles with a narrow gap. \"HSE06, relaxed\" is no single point, but has each structure converged again in HSE06. At each charge DFT relaxed starting structures about the site, and for a full shell that stayed there a learned potential proposed more. The lowest form at the site was taken, which needn't be the lowest in the cell. Where hops were searched, it then settled, step by step, into any lower minimum that it reaches with its electrons kept, either over less than 0.2 eV or, if that minimum is no hop away, by a way no higher than its lowest hop. Values are for the settled form unless they say otherwise. Only forms with the H on metal were searched, and a hydroxyl beside trapped electrons may lie lower. Further electrons count as the defect's if a metal within 4.2 Å of the H has a good share of them, so their trap may be a new bond beside it. Some starts at −1 moved metals or an O by 1 to 3 Å to make room for one, and how fast such a form arises is unknown. The learned potential followed up only the first round of those starts, and only where that gave a new or lower form. A formation energy has the Fermi level at the conduction edge, counts O from ½O₂ and H from ½H₂ at rest, and has Kumagai and Oba's correction for a charge's images. A level (q/q′) is the Fermi level at which those charges tie. Levels are counted from the same method's conduction edge in the perfect cell, with its atoms at rest, so a negative one is in the gap and a positive one in the band. That edge is at Γ, from a 2×2×2 mesh. Electrons that spread over more than a quarter of the atoms are the band's, and give no value. Atoms' shares and charges, lengths and harmonic wavenumbers are r²SCAN's. A free energy adds the ideal gas and three modes for each atom that comes or goes, and no other change in the film's vibrations or edges. To see whether the glass itself had relaxed, each full shell's form was undone, with any missing O put back in the best of up to 25 holes. A form one hop away wasn't, and may include such a gain. It's the end of one of the lowest few hops, and others may end lower. In, Ga and Zn count as bonded to O within 2.65, 2.35 and 2.5 Å, and to H within 2.45, 2.2 and 2.25. A bond to O is broken or made if it passes that by 0.15 Å on both sides. Coordinates are in Å from the O, the vacant site, the H or the middle of two H.", "film's_making": "The film is modelled by 7 cubic, periodic and stoichiometric cells of 150 atoms, with no surface and no hydrogen of their own. A learned potential cooled each from a melt, at 30 K/ps from 1,900 to 700 K, at no pressure. Most compositions were cooled more slowly, but those like this one then tend to crystallise. 1 more of this film's cells was dropped for beginning to crystallise. r²SCAN relaxed the cells to zero pressure, though a cube keeps a shear stress of about 1 GPa, and aged them: it put a vacancy (neutral, and +2) or a proton at each O, or a hydride beside each metal atom, relaxed, undid that and relaxed again, and kept any form that was over 0.04 eV lower with no O–O or metal–metal bond. A wider search can still find lower ones. A sputtered or ALD film isn't made so, and its structure may differ.", "known_errors": "At 34 sites r²SCAN's search was repeated with twice the effort and another seed. Of their 60 forms, 49 kept their energy within 0.05 eV. Seven came out lower, by up to 0.4 eV (about 30% of r²SCAN's gap), and four higher, by up to 0.75. Forms in five compositions were relaxed again in cells eight times as large, in r²SCAN at the lower cutoff and with no new search. Some bare vacancies then gave their electrons to the band, and fell by 0.4 to 1.5 eV (30% of r²SCAN's gap or more), so the small cell can hold forms that a film wouldn't. They were all three neutral ones whose filled level lay within 0.3 eV of the conduction edge, three of 13 from there to 0.7, and seven of nine at +1 within 0.6, but none of 13 deeper forms. With electrons kept at the defect, 39 levels moved by 0.05 eV (root mean square; 4% of that gap), and 81 formation energies by 0.06, but 20 others, in which more than five atoms move over 0.5 Å, by 0.18 (15%). At the same structures, 16 r²SCAN levels differed in VASP by 0.04 eV, and 40 formation energies by 0.07 (root mean squares; 3 and 5% of the gap). From each method's conduction edge, 29 levels lay on average 0.57 eV higher in r²SCAN than in the RPA with G₀W₀'s edge, and 0.40 higher in HSE06 (19 and 14% of G₀W₀'s gap). DD-PBE0's and HISS's differed from the RPA's by 2 and 5% of it (root mean squares), though their gaps are 17% wider. Those tests were made before starts that rearrange the film were added at −1. With about twice the starts, that form's energy then stayed within 0.05 eV at 11 of 16 sites, fell at two, by up to 0.7 eV (about half of r²SCAN's gap), and rose at three, by up to 0.5. In cells eight times as large, 20 forms with two electrons trapped beside one H were relaxed again too. Five of the nine whose filled level lay over r²SCAN's conduction edge or within 0.3 eV of it gave them to the band, but none of 11 deeper ones. With their electrons kept, their levels moved by 0.05 eV (root mean square; 3% of r²SCAN's gap). ", "lab_check": "We found no measured thermodynamic level or formation energy of this defect in an amorphous film, so those and their trends with composition are unchecked. In crystalline ZnO, r²SCAN makes H on an O site a shallow donor, as is observed. Five of hydrogen's harmonic wavenumbers in crystalline ZnO and In₂O₃ were 5.3% from measured ones in r²SCAN (root mean square, with the stretches' anharmonicity taken out), which just misses our bar of 5%. This defect's two were 8% low and 5% high. HSE06's gap of amorphous InGaZnO₄ is 21% under measured ones, and DD-PBE0's and HISS's are 8 to 9% over.", "cell": {"atoms": "Ga12 Zn60 O78", "side_Å": 12.41, "film's_density_g/cm³": 5.27}, "site": "cell 3, site 90 (Zn4), an O that was chosen at random, apart from its cell's others", "that_O_in_the_perfect_film": {"its_metals_(and_how_many_O_each_has)": "Zn at 1.93 Å (4 O), Zn at 1.96 Å (4 O), Zn at 1.99 Å (5 O), Zn at 2.10 Å (5 O)", "Bader_charge_e": -1.29, "electron's_potential_energy_over_the_mean_at_O_eV": 0.43, "atoms_within_3.5_Å_xyz": "O 0.00 0.00 0.00; Zn 1.19 -0.07 -1.52; Zn -1.77 -0.31 -0.78; Zn -0.32 1.91 0.42; Zn 0.32 -0.28 2.06; O -2.46 1.28 0.08; O 2.23 -0.74 1.64; O -0.52 1.54 2.39; O -2.07 -2.18 -0.52; O 2.49 -1.39 -1.13; O 2.43 1.57 -1.06; O -0.62 2.84 -1.32; Zn 2.06 -2.41 0.50; Zn 3.25 0.12 0.18; Ga -1.07 -2.94 0.88; O -0.72 -2.02 2.49; O 0.49 0.67 -3.19"}, "cell's_gap_eV": {"r²SCAN": 1.32, "HSE06": 2.51, "DD-PBE0": 3.58, "HISS": 3.39, "HSE06, relaxed": 2.53}, "calculated_static_permittivity_in_the_correction": 11.1, "charges": [{"charge": "+1", "starting_structures": "27", "hydrogen_is": "H on metal", "hydrogen": [{"nearest_O_Å": 2.714, "its_metals": "Zn at 1.66 Å (3 O), Zn at 1.67 Å (3 O)", "Bader_charge_e": -0.44}], "from_the_chosen_site_Å": 0.62, "film's_change": {"furthest_move": "O by 0.76 Å", "move_over_0.5_Å": "3 O and 2 Zn", "bonds_broken": "3 Zn–O", "bonds_made": "2 Zn–O"}, "atoms_within_3.5_Å_xyz": "H 0.00 0.00 0.00; Zn 1.17 0.22 -1.16; Zn -1.60 0.09 -0.47; Zn 0.24 2.41 0.80; O -2.06 -1.75 -0.16; O 1.98 1.88 -0.22; O -2.25 1.58 0.50; Zn 0.45 0.10 2.77; O 2.59 -0.95 -0.73; Ga -1.06 -2.44 1.28; O 0.65 1.09 -2.81; Zn 2.16 -2.00 0.91; O 2.26 -0.34 2.08; O -0.92 -1.29 2.71; O 0.59 -3.02 0.79; O -2.20 0.09 -2.35; O -0.22 1.98 2.65; O -0.44 3.24 -0.83; Zn 3.29 0.55 0.61", "H's_wavenumbers_cm⁻¹": [1632, 1026, 526], "formation_energy_eV": {"r²SCAN": 2.73, "HSE06": 2.83, "DD-PBE0": 3.3, "HISS": 3.3, "HSE06, relaxed": 2.84}, "of_which_the_images'_correction_in_r²SCAN_eV": 0.12, "to_add_for_a_free_energy_eV": {"for its O, against 0.2 bar of O₂": {"100 °C": -0.39}, "for its H, against 0.05 bar of H₂": {"100 °C": 0.31}, "note": "Those two gases can't be in equilibrium together. In H₂, water sets a far lower potential for O, which wasn't calculated."}}, {"charge": "0", "starting_structures": "11, of which 7 gave electrons to the conduction band", "hydrogen_is": "H on metal", "hydrogen": [{"nearest_O_Å": 2.607, "its_metals": "Zn at 1.75 Å (3 O), Zn at 1.76 Å (2 O), Zn at 2.01 Å (4 O)", "Bader_charge_e": -0.46}], "trapped_electrons": {"of_the_highest_filled_level": "Zn with 2 O has 27% (and gains 0.48 e), Ga with 4 O has 14% (and gains 0.21 e)", "closest_of_those_metals": "Zn–Ga at 2.95 Å, against 3.21 in the perfect film"}, "from_the_chosen_site_Å": 0.37, "film's_change": {"furthest_move": "O by 1.54 Å", "move_over_0.5_Å": "2 O and 5 Zn", "bonds_broken": "6 Zn–O", "bonds_made": "3 Zn–O"}, "trapped_electrons'_Kohn–Sham_level_eV": {"r²SCAN": -0.42, "HSE06": -1.06, "DD-PBE0": -2.02, "HISS": -1.62, "HSE06, relaxed": -1.0}, "formation_energy_eV": {"r²SCAN": 4.95, "HSE06": 4.91, "DD-PBE0": 5.01, "HISS": 5.39, "HSE06, relaxed": 4.91}}, {"charge": "−1", "starting_structures": "113, of which 59 gave electrons to the conduction band, 2 went to another place or bonding and 5 trapped their charge elsewhere in the film", "hydrogen_is": "H on metal", "hydrogen": [{"nearest_O_Å": 2.858, "its_metals": "Zn at 1.65 Å (3 O), Zn at 1.79 Å (4 O)", "Bader_charge_e": -0.45}], "trapped_electrons": {"of_the_highest_filled_level": "Zn with 2 O has 23% (and gains 0.66 e), Zn with 3 O has 19% (and gains 0.42 e)", "closest_of_those_metals": "Zn–Zn at 2.29 Å, against 3.12 in the perfect film"}, "from_the_chosen_site_Å": 0.28, "film's_change": {"furthest_move": "O by 1.14 Å", "move_over_0.5_Å": "2 O and 2 Zn", "bonds_broken": "3 Zn–O", "bonds_made": "2 Zn–O"}, "atoms_within_3.5_Å_xyz": "H 0.00 0.00 0.00; Zn 1.10 -0.19 -1.21; Zn -0.32 1.62 0.67; Zn 0.49 -0.59 2.53; O -0.54 2.57 -1.13; O -0.21 1.20 2.66; Zn -2.73 -0.72 -0.80; O 2.49 1.36 -0.85; O 2.45 -1.54 -0.97; O 2.29 -0.97 1.80; O 0.55 0.44 -2.99; O -1.91 -2.41 -0.55; O -2.30 1.87 1.05; O -0.87 -1.98 2.43; Zn 3.33 -0.09 0.33; Ga -1.03 -3.06 0.96; Zn 1.25 2.22 -2.21; Zn 2.14 -2.64 0.65", "H's_wavenumbers_cm⁻¹": [1483, 930, 568], "trapped_electrons'_Kohn–Sham_level_eV": {"r²SCAN": -0.28, "HSE06": -0.92, "DD-PBE0": -1.86, "HISS": -1.41, "HSE06, relaxed": -0.93}, "formation_energy_eV": {"r²SCAN": 4.27, "HSE06": 3.95, "DD-PBE0": 3.56, "HISS": 3.96, "HSE06, relaxed": 3.92}, "of_which_the_images'_correction_in_r²SCAN_eV": 0.13, "to_add_for_a_free_energy_eV": {"for its O, against 0.2 bar of O₂": {"100 °C": -0.39}, "for its H, against 0.05 bar of H₂": {"100 °C": 0.3}, "note": "Those two gases can't be in equilibrium together. In H₂, water sets a far lower potential for O, which wasn't calculated."}}], "level_(+1/−1)_from_the_conduction_edge_eV": {"r²SCAN": 0.77, "HSE06": 0.56, "DD-PBE0": 0.13, "HISS": 0.33, "HSE06, relaxed": 0.54}, "stable_charge_at_the_conduction_edge,_before_any_hop": {"r²SCAN": "+1", "HSE06": "+1", "DD-PBE0": "+1", "HISS": "+1", "HSE06, relaxed": "+1"}, "those_methods_agree_on_it": true, "formation_energy_of_this_site's_vacancy_with_no_H,_before_any_settling_elsewhere,_by_charge_eV": {"+2": {"r²SCAN": 3.17, "HSE06": 3.52, "DD-PBE0": 4.49, "HISS": 4.51, "HSE06, relaxed": 3.54}, "0": {"r²SCAN": 3.35, "HSE06": 3.21, "DD-PBE0": 3.29, "HISS": 3.58, "HSE06, relaxed": 3.2}}, "energy_of_filling_it_from_H₂,_for_each_H,_with_electrons_at_the_conduction_edge_eV": {"from charge 0 to +1": {"r²SCAN": -0.62, "HSE06": -0.38, "DD-PBE0": 0.0, "HISS": -0.28, "HSE06, relaxed": -0.37}, "from charge +2 to +1": {"r²SCAN": -0.44, "HSE06": -0.69, "DD-PBE0": -1.2, "HISS": -1.2, "HSE06, relaxed": -0.7}}, "notes": ["At charge 0, in r²SCAN, the highest filled level lies over the conduction edge or within 0.6 eV of it, so in a larger cell the band may take its electrons.", "At charge −1, in r²SCAN, the highest filled level lies over the conduction edge or within 0.3 eV of it, so in a larger cell the band may take its electrons."], "note_on_the_runs": "A run of rough relaxations has up to four, with the time of all and the steps of the longest.", "run_times": ["rough r²SCAN relaxations of a search, in our DFT code, 82 runs (150 atoms): 62 to 2,049 s each on 4 vCPUs (AMD EPYC, AMD EPYC 9755, Intel Xeon).", "relaxations with a learned potential, and not DFT, 2 runs (150 atoms): 4 to 7 s each on one shared H100.", "r²SCAN relaxation and single point, in our DFT code, 7 runs (150 atoms): 117 to 542 s each on 8 vCPUs (AMD EPYC, AMD EPYC 9755, Intel Xeon).", "single points in HSE06, DD-PBE0, HISS, with the search for lower states, in our DFT code, 5 runs (150 atoms): 37 to 138 s each on one H100.", "HSE06 relaxation and single point, in our DFT code, 5 runs (150 atoms): 19 to 53 s each on one H100.", "r²SCAN force constants by finite differences, in our DFT code, 3 runs (150 atoms): 132 to 405 s each on 8 vCPUs (AMD EPYC, Intel Xeon).", "the molecule O₂ in each method, in our DFT code (2 atoms): 270 s on 8 vCPUs (AMD EPYC).", "the molecule H₂ in each method, in our DFT code (2 atoms): 46 s on one H200.", "single points in r²SCAN, HSE06, DD-PBE0, HISS, with the search for lower states, in our DFT code (150 atoms): 154 s on one H100.", "single points in HSE06, with the search for lower states, in our DFT code (150 atoms): 33 s on one H100."]}